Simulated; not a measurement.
{"formula": "Li2Sn3Br8", "space_group": "C2/m", "property": "orbital make-up of the electronic states", "method": {"name": "r²SCAN+rVV10, with Löwdin's projections of the states", "program": "our DFT code", "known_error": "In our tests on 61 crystals, our DFT code and VASP agreed within 0.05 eV on a centre and 1 point on a share nine times in ten, but another choice of orbitals often changes a share by 10 to 60% of itself, and typically moves a centre by 0.1 eV, or by 0.3 for an early metal's d and 0.7 for a metal's p."}, "notes": ["Our DFT code projects the states on free atoms' orbitals, made orthogonal by Löwdin's method, and our own script averages over energy, so counts and shares are approximate.", "A shell's centre is the mean energy of the middle 80% of its filled states, over all its element's atoms, and its marks are the means around their 10% and 90% points. Its count includes its share of the bonds, so a formally empty shell has one too.", "Energies are from the valence-band top, and states are counted down to −17 eV. A shell may have gaps between its marks, so its centre is a mean and needn't be a level. Weight in a distant band can pull a mark far out, and the centre too.", "The shares of the highest filled and the lowest empty state are means over any states that are degenerate with them. Those within 0.3 eV can differ, since a flatter band nearby can outweigh that state.", "The rest of the states lies in shells that aren't named, such as most elements' outer s, or in no orbital, as between the atoms. Most metals' empty p shells aren't projected on, so their neighbours' counts and shares take in part of that weight.", "These states are calculated without spin–orbit coupling, which would split Br 4p and Sn 5p.", "The remaining notes are on the crystal's structure and ground state.", "The gap of a halide in r²SCAN+rVV10 is typically 25 to 35% too narrow, by our tests."], "structure": {"cell": {"a": 13.878, "b": 8.561, "c": 7.361, "beta": 110.79}, "sites": [["Li", "4i", 0.3365, 0, 0.8914], ["Sn", "2a", 0, 0, 0], ["Sn", "4h", 0, 0.2604, 0.5], ["Br", "4i", 0.1363, 0, 0.7631], ["Br", "4i", 0.3697, 0, 0.2584], ["Br", "8j", 0.1276, 0.2507, 0.2523]], "relaxed_in": "r²SCAN+rVV10", "starting_structure": "a calculated one from the Alexandria database"}, "values": {"filled_shells": {"Sn 5s": {"electrons_per_atom": 2.0, "centre_eV": -4.96, "lower_mark_eV": -7.0, "upper_mark_eV": -0.3}, "Sn 5p": {"electrons_per_atom": 1.4, "centre_eV": null, "lower_mark_eV": null, "upper_mark_eV": -2.4}, "Br 4p": {"electrons_per_atom": 5.4, "centre_eV": -2.37, "lower_mark_eV": -4.0, "upper_mark_eV": -0.9}}, "shares_within_0.3_eV_of_the_valence_band_top_percent": {"Br 4p": 70, "Sn 5s": 28, "Sn 5p": 1, "the rest": 1}, "shares_within_0.3_eV_of_the_conduction_band_bottom_percent": {"Sn 5p": 74, "Br 4p": 10, "the rest": 15}, "shares_of_the_highest_filled_state_percent": {"Br 4p": 72, "Sn 5s": 27, "Sn 5p": 1, "the rest": 1}, "shares_of_the_lowest_empty_state_percent": {"Sn 5p": 74, "Br 4p": 5, "the rest": 21}}, "ground_state": {"method": "r²SCAN+rVV10", "program": "our DFT code", "energy_above_hull_meV_per_atom": 58, "magnetic_order": "none"}, "notes_on_the_results": {"notes": ["Part of Sn 5p lies far down, among the s bands, which pull its lower mark down to −14.2 eV, and can pull its centre too, which comes out at −4.29 eV, so neither is given as a value."]}, "run_times": {"this_property": ["Our DFT code, r²SCAN+rVV10 single point with density of states (13 atoms, 4×4×4 k-mesh, 8×8×8 k-mesh for the density of states): 27 s on 16 vCPUs (Intel Xeon)."]}}